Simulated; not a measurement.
{"formula": "CsCaNpCl6", "space_group": "P-31c", "property": "effective masses", "method": {"name": "r²SCAN+rVV10 without spin–orbit coupling or phonons, as the bare bands' conductivity masses, averaged over each edge's carriers at 300 K", "program": "The DFT code and BoltzTraP2 26.3.1"}, "notes": ["A carrier's mass is the harmonic mean over directions.", "The distance to the next band is the least at one k-point, among the states within 0.1 eV of the edge.", "A density-of-states mass is that of one band with both spins which would hold as many carriers.", "Spin–orbit coupling splits a degenerate valence top, and can make the holes' density-of-states mass lighter.", "The moments are held in their order, which a real crystal may have lost at 300 K. Another order, even of nearly the same energy, can halve or double a heavy mass.", "Values are capped at 50 mₑ. A heavier mass is only rough, and the interpolation's noise can make it far too light.", "In reality an actinide's 5f bands are much changed by spin–orbit coupling and by correlation, which are left out, so the figures for any edge that is made of them are only a rough guide.", "The remaining notes are on the crystal's structure and ground state.", "A partly filled 5f shell has several states in r²SCAN, and a calculation can end in one that is up to 0.1 eV per atom above the lowest, with another gap and another ranking of the magnetic orders.", "The ground state's moments on neptunium are the spins alone, without the orbital moments that spin–orbit coupling brings. The real moments on neptunium, and their order, may be quite different, or they may vanish.", "r²SCAN puts the filled 5f levels of neptunium too high and the empty ones too low, so the real gap may be much wider than r²SCAN's, as it was by 1.5 to 2 eV in our tests of three dioxides.", "With spin–orbit coupling a gap in r²SCAN+rVV10 is usually too narrow, so it needn't be nearer the real one than the gap without.", "r²SCAN+rVV10 can choose the wrong magnetic order, or give one to a crystal that really has none."], "caution": "Some of these results are doubtful; see the notes after them.", "values": {"electron_mass_mₑ": "over 50", "electron_masses_by_direction_mₑ": {"in the ab plane": "over 50", "along c": "over 50"}, "electron_density_of_states_mass_mₑ": 29, "effective_density_of_conduction_states_at_300_K_per_cm3": 3.9e+21, "conduction_bottom_at": "M", "distance_to_the_next_conduction_band_of_its_spin_eV": 0.0, "distance_to_the_conduction_bottom_of_the_other_spin_eV": 0.84, "hole_mass_mₑ": "over 50", "hole_masses_by_direction_mₑ": {"in the ab plane": "over 50", "along c": "over 50"}, "hole_density_of_states_mass_mₑ": 23, "effective_density_of_valence_states_at_300_K_per_cm3": 2.8e+21, "valence_top_at": "Γ", "distance_to_the_next_valence_band_of_its_spin_eV": 0.0, "distance_to_the_valence_top_of_the_other_spin_eV": 2.86}, "structure": {"cell": {"a": 7.265, "c": 14.219}, "sites": [["Cs", "2b", 0, 0, 0], ["Ca", "2c", "1/3", "2/3", 0.25], ["Np", "2d", "2/3", "1/3", 0.25], ["Cl", "12i", -0.0027, 0.381, 0.6416]], "relaxed_in": "r²SCAN+rVV10", "starting_structure": "a calculated one from the Alexandria database"}, "ground_state": {"method": "r²SCAN+rVV10", "program": "dft", "energy_above_hull_meV_per_atom": 88, "magnetic_order": "ferromagnetic", "kind_of_order_is_decided_in_this_method": false}, "notes_on_the_results": {"notes": ["Spin–orbit coupling, which is left out, takes much of r²SCAN+rVV10's gap, so the real masses may be far from these, and even several times lighter.", "Electrons, whose edge lies at M: 940 mₑ in the ab plane and 2800 along c, with a harmonic mean of 1200. Their density-of-states mass, that of one band with both spins which would hold as many carriers as all their valleys do, is 28.9 mₑ. At the edge's own wavevector, the next band of its spin lies 0.01 eV higher. Among the states within 0.1 eV of the edge, that vertical distance falls to zero. The other spin's edge lies about 0.84 eV higher.", "The valence band comes within 0.02 eV of its top at M too.", "Holes, whose edge lies at Γ: 87 mₑ in the ab plane and 1300 along c, with a harmonic mean of 130. Their band comes within 0.02 eV of that edge at M, where the gap counts as direct. Their density-of-states mass, that of one band with both spins which would hold as many carriers as all their valleys do, is 23.0 mₑ. Two bands of one spin meet at the edge, to within 5 meV. The other spin's edge lies about 2.86 eV lower.", "The gap of these bands, 1.99 eV, is well under HSE06's, 3.93, so their edges may be other states than the real ones, or have other shapes.", "The interpolation failed our checks on a uniform k-mesh of 108 points, so these masses are from one of 256, with any finer points near the band edges.", "The remaining notes are on the crystal's structure and ground state.", "The magnetic order is undecided, since the lowest states are too close to rank with confidence. The spins lie 7.3 Å or more apart and hardly couple, so they would be paramagnetic at all but the lowest temperatures."], "on_the_method": {"known_error": "We have no test on magnets or on bands as narrow as its electrons' and holes', whose masses depend strongly on the functional, and whose real carriers often hop as small polarons."}}, "run_times": {"this_property": ["r²SCAN+rVV10 single point with band energies, 8 runs (18 atoms, 75 k-points, spin-polarised): from 32 s (bands at 17 k-points) to 9.5 min (bands at 320 k-points) on 16 vCPUs, summing to 23 min.", "BoltzTraP2, band interpolation and Boltzmann transport, 2 runs (18 atoms, 14 bands): 5 s (17 irreducible k-points) and 5 s (35 irreducible k-points) on 4 vCPUs (AMD EPYC).", "Together these used 6.2 vCPU-hours."]}}